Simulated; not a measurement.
{"formula": "Nb2VGe6", "space_group": "C222", "property": "relaxed structure and formation energy", "method": {"name": "r²SCAN", "program": "dft", "known_error": "On magnetic metals in our tests, it missed measured formation enthalpies by 0.08 eV per atom and volumes by 2% on average. Its competing phases and elements may have used any of our builds. Put on one zero, their energies agreed within 0.13 meV per atom in nine of ten, but about one magnetic run in fifty ended in another state."}, "notes": ["A learned potential took the relaxation's first steps, and DFT finished it. No distortion of lower symmetry was looked for, except any that an order of spins or orbitals brings, so the crystal may be unstable against one.", "The hull is built from a list of measured and predicted phases of these elements, in the same method. Most of those were relaxed by a learned potential and then loosely by DFT, which in a few left the potential's cell as it was.", "In our tests the cohesive energies of 22 transition metals missed by 0.4 eV per atom on average, and a compound carries its elements' errors in proportion.", "The states at the Fermi level are averaged over about 0.1 eV.", "A label such as Ge1 counts that element's sites, in the structure's order.", "The formation energy is relative to bcc Nb, bcc V and diamond Ge.", "Our list of phases has no other structure of this formula, so none was compared.", "r²SCAN can give a metal moments that are too large, or that the real one lacks, and can choose the wrong order."], "values": {"formation_energy_eV_per_atom": -0.251, "energy_above_hull_meV_per_atom": 43, "cohesive_energy_eV_per_atom": 4.79, "band_gap_eV": 0.0, "states_at_fermi_level_per_eV_per_atom": 0.37, "unenhanced_sommerfeld_coefficient_mJ_per_K2_per_mol_of_atoms": 0.87, "density_g_per_cm3": 7.92, "volume_Å3_per_atom": 15.66, "magnetic_order": "antiferromagnetic", "kind_of_order_is_decided_in_this_method": true, "net_moment_μB_per_formula_unit": 0.0, "dimensions_of_bonding": 3, "is_polar": false, "nearest_neighbours_Å": {"V–Ge": 2.61, "Ge–Ge": 2.62, "Nb–Ge": 2.67}, "neighbours": {"Nb": "10 Ge at 2.67 to 2.85 Å, 2 Nb at 3.30 Å and 2 V at 3.34 Å", "V": "10 Ge (4 at 2.61, 4 at 2.82 and 2 at 2.89 Å) and 4 Nb at 3.34 Å", "Ge1": "5 Ge (2 at 2.62, 1 at 2.79 and 2 at 2.87 Å), 2 Nb at 2.67 Å and 3 V (2 at 2.82 and 1 at 2.89 Å)", "Ge2": "1 V at 2.61 Å, 5 Ge at 2.62 to 2.91 Å and 4 Nb (1 at 2.69, 1 at 2.83 and 2 at 2.85 Å)"}, "lowest_mixture_of_other_formulas": [{"formula": "NbGe2", "space_group": "P6_222", "share_of_atoms": 0.667, "formation_energy_eV_per_atom": -0.329, "structure_is_from": "the Materials Project"}, {"formula": "V5Ge3", "space_group": "I4/mcm", "share_of_atoms": 0.178, "formation_energy_eV_per_atom": -0.422, "structure_is_from": "the Materials Project"}, {"formula": "Ge", "share_of_atoms": 0.156}], "energy_above_that_mixture_meV_per_atom": 43}, "structure": {"cell": {"a": 4.9, "b": 8.571, "c": 6.714}, "sites": [["Nb", "4k", 0.25, 0.25, 0.665], ["V", "2a", 0, 0, 0], ["Ge", "4g", 0, 0.3371, 0], ["Ge", "8l", 0.2505, 0.0802, 0.3282]], "relaxed_in": "r²SCAN", "before_relaxation": {"source": "a calculated one from the Alexandria database", "space_group": "C222", "cell": {"a": 4.935, "b": 8.615, "c": 6.769}, "sites": [["Nb", "4k", 0.25, 0.25, 0.6647], ["V", "2a", 0, 0, 0], ["Ge", "4g", 0, 0.3354, 0], ["Ge", "8l", 0.2498, 0.0804, 0.3276]]}}, "run_times": {"relaxation_and_ground_state": ["The learned potential PET-OMat, first guess at the structure, which DFT may not use (9 atoms): 7 s on 4 vCPUs (AMD EPYC).", "r²SCAN single point, 6 runs (9 atoms): from 13 s (240 k-points, light settings) to 39 s (300 k-points, spin-polarised, light settings) on 4 vCPUs (AMD EPYC), summing to 2.4 min.", "r²SCAN single point, 7 runs (spin-polarised): from 17 s (18 atoms, 144 k-points, light settings) to 59 s (18 atoms, 300 k-points) on 16 vCPUs (AMD EPYC), summing to 3.3 min.", "r²SCAN relaxation (9 atoms, 320 k-points, spin-polarised, 6 steps): 19 s on 16 vCPUs (AMD EPYC).", "r²SCAN single point with band energies (18 atoms, 300 k-points, bands at 170 k-points, spin-polarised): 1.7 min on 16 vCPUs (AMD EPYC).", "Together these used 95 vCPU-minutes."]}}